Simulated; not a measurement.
{"formula": "Bi2MgSnO6", "space_group": "R3", "property": "lattice thermal conductivity", "of": {"temperature_K": 600}, "method": {"name": "the phonons' Boltzmann equation with three-phonon, four-phonon and isotope scattering, and wave-like tunnelling between branches, on forces from r²SCAN", "program": "The DFT code, phono3py 4.13 and FourPhonon 1.3, with our own scripts for the force constants", "known_error": "In our tests near 300 K, some in PBEsol, crystals that were too anharmonic for this method or had imaginary modes came out at 0.3 to 4 times the measured value."}, "notes": ["The crystal is taken as perfectly ordered, and any mixing of its elements on one kind of site, as in a solid solution, would usually lower the conductivity, and greatly if their masses differ widely.", "An element's sites are numbered in the order in which the structure lists them.", "Wavevectors q are in the reciprocal axes of the conventional cell.", "The vibrations are calculated without spin–orbit coupling, which can shift them with such heavy atoms.", "The remaining notes are on the crystal's structure and ground state.", "With spin–orbit coupling a gap in r²SCAN is usually too narrow, so it needn't be nearer the real one than the gap without."], "caution": "Some of these results are doubtful; see the notes after them.", "structure": {"cell": {"a": 5.7, "c": 14.234}, "sites": [["Bi", "3a", 0, 0, 0], ["Bi", "3a", 0, 0, 0.5003], ["Mg", "3a", 0, 0, 0.2188], ["Sn", "3a", 0, 0, 0.7154], ["O", "9b", 0.1027, 0.3617, 0.2823], ["O", "9b", 0.1046, 0.7502, 0.7821]], "relaxed_in": "r²SCAN", "starting_structure": "a calculated one, made by putting other elements into a structure from the Materials Project or the Crystallography Open Database and relaxing it with the learned potential PET-OMat"}, "values": {"conductivity_W_per_m_K": null}, "ground_state": {"method": "r²SCAN", "program": "dft", "energy_above_hull_meV_per_atom": 31, "magnetic_order": "none"}, "notes_on_the_results": {"notes": ["The conductivity isn't settled, since at 600 K the calculated widths of its phonons are on average 9.2% of their frequencies, and we trust this perturbation theory only up to 8%. The fitted force constants give no imaginary phonon.", "The solution itself came to 1.99 W/(m K), as a mean over directions. That and the figures below may be far off, and count as no values. In our tests, crystals that were too anharmonic mostly came out at 0.4 to 0.9 times their measured conductivities, but CuI at 4 times. The force constants were fitted to the forces in 142 randomly displaced supercells, with Born charges found by perturbation theory with r²SCAN.", "By direction, the solution came to 1.98 W/(m K) in the plane of a and b, and 2.01 along c.", "The heat capacity is 2.93 MJ/(m³ K). In displacements as large as classical thermal motion's, the cubic forces are 22% of the harmonic ones. The strongest bonds set that figure, which says little of a loosely held atom. Over all the modes, most of which carry little heat, the phonons' widths are on average 9.2% of their frequencies. Four-phonon collisions make 20% of the scattering of those that carry the heat.", "Half of the heat is carried by phonons below 41 cm⁻¹, and nine tenths below 101, in a spectrum that reaches 653. Half is carried by free paths of over 24 nm, in modes that hold 0.33% of the heat capacity. Half is carried by phonons that are faster than 2.5 km/s, and half by those that live longer than 7.5 ps. These medians follow whichever modes still carry the heat, so more scattering can raise them.", "By frequency, in steps of 25 cm⁻¹ from zero, the shares of the heat are 11, 51, 24, 4, 1, 0, 1, 1, 1 and 1%, with 5% above 250. By branch, counted from the lowest at each wavevector, the first 6 carry 21, 33, 32, 1, 2 and 2%, and the other 24 together 9%.", "These are the 8 modes with the largest shares of the heat on this mesh of 729 wavevectors, each with its number of equivalent wavevectors, its frequency, speed and lifetime, and their joint share: branch 3 at q = (1/9, 0, 0), ×6, 36 cm⁻¹, 4.7 km/s, 12 ps, 8.2%; branch 3 at q = (0, 0, 1/3), ×2, 35 cm⁻¹, 4.2 km/s, 29 ps, 6.8%; branch 2 at q = (1/9, 0, 0), ×6, 20 cm⁻¹, 2.5 km/s, 24 ps, 5.1%; branch 2 at q = (0, 1/9, 1/3), ×6, 30 cm⁻¹, 2.6 km/s, 25 ps, 5.0%; branch 2 at q = (1/9, 0, 1/3), ×6, 30 cm⁻¹, 2.6 km/s, 25 ps, 4.9%; branch 3 at q = (1/9, 0, 1/3), ×6, 50 cm⁻¹, 4.2 km/s, 7.9 ps, 4.1%; branch 1 at q = (1/9, 0, 0), ×6, 19 cm⁻¹, 2.5 km/s, 19 ps, 3.8%; branch 3 at q = (0, 1/9, 1/3), ×6, 49 cm⁻¹, 4.1 km/s, 7.0 ps, 3.5%. The modes nearest Γ also stand for the longer waves that the mesh misses, so their shares, and those of the lowest frequencies, depend on the mesh. The four-phonon rates are sampled at random, so the lifetime and share of a mode that is scattered mostly that way can be far off.", "It would be 18% higher without four-phonon scattering, the same with one isotope of each element, and the same by relaxation times, which treat every collision as resisting the flow. Tunnelling between modes gives 32% of it, or 0.63 W/(m K), which is left out of the shares of the heat above. Our own correction for the longest sound waves, which phono3py's mesh samples poorly, gives 13% of the conductivity. In grains of 100 nm, whose walls scatter every phonon, it is 1.65 W/(m K), or 83% as much. That includes 0.64 W/(m K) of tunnelling, which was calculated again with the walls' scattering added to the modes' widths. Of the heat in those grains, tunnelling aside, half is carried below 49 cm⁻¹ and nine tenths below 165, and the lowest three branches carry 81%. With tunnelling, the conductivity within such a grain is 1.67 W/(m K) along a, 1.67 along b and 1.59 along c. Tunnelling isn't calculated again for the mean values without four-phonon scattering and with one isotope of each element, but is held at 0.63 W/(m K).", "By the fitted force constants, the lowest optical mode at Γ is 79 cm⁻¹, moving the atoms mostly perpendicular to c, with 85% of its kinetic energy on Bi (51% on Bi2 and 34% on Bi1); and the lowest mode of the waves that double the cell, at q = (1/2, 0, 1/2), is 53 cm⁻¹, moving the atoms mostly perpendicular to c, with 70% of its kinetic energy on Bi (46% on Bi2 and 25% on Bi1), 14% on Sn and 14% on O. A mode can be low because its atoms are heavy, so these shares needn't show which atom is held most loosely.", "At 600 K its phonons are strongly damped. Heat then also shifts their frequencies, which is left out, and can change the value by a third or more.", "A separate calculation of its harmonic spectrum, by frozen waves, found no imaginary mode at its own wavevectors.", "The remaining notes are on the crystal's structure and ground state.", "Without spin–orbit coupling, a wide gap in r²SCAN of an oxide of Bi is typically within about 10% of the measured edge of absorption."]}, "run_times": {"this_property": ["Drawing of randomly displaced supercells: 1 s on 4 vCPUs (AMD EPYC).", "r²SCAN single point, 108 runs: from 11 s (30 atoms, 9 k-points) to 29 s (50 atoms, 2×2×2 k-mesh) on 4 vCPUs (AMD EPYC), summing to 36 min.", "r²SCAN single point, 38 runs (50 atoms): from 7 s to 12 s (both of those: 9 k-points) on 16 vCPUs (AMD EPYC), summing to 6.0 min.", "r²SCAN DFPT permittivity and Born charges with their ground state (10 atoms, 4×4×4 k-mesh, further k-points of its own for the field's response): 10 s on 16 vCPUs (AMD EPYC).", "phono3py and FourPhonon, phonon Boltzmann transport with three-phonon scattering and randomly sampled four-phonon processes, after a fit of force constants to given forces (10 atoms, 729 three-phonon q-points): 2.8 min on 16 vCPUs (AMD EPYC).", "Together these used 4.8 vCPU-hours."]}}